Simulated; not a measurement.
{"material": "amorphous SiO₂/largely crystalline HfO₂ with an oxide layer of 50% Sn and 50% Ti, at 10.9×10¹⁴ cations/cm²", "family": "thinner and thicker dipole layers between amorphous silica and largely crystalline hafnia", "design": {"dopant": "Ti", "codopant": "Sn", "share": 50, "cations": 12}, "added_cations_1e14_per_cm2": {"Sn": 5.44, "Ti": 5.44}, "method": "Learned potentials made this structure. NEP89 quenched the two films, and PET-MAD relaxed them, and then, with every mass set to 25 u, melted the middle of the stack at 5000 K, held it at 3200 K for 4.5 ps, cooled it to 1400 K in 9 ps and then to 100 K, and relaxed it. r²SCAN at 500 eV (PAW, Γ point, dipole correction) then relaxed it for up to 12 steps, towards 0.12 eV/Å. Atoms tagged 0 stayed where the potentials put them, and those tagged 2 moved as one body. The undoped stacks' and crystalline oxides' values were calculated beforehand in the DFT code, with the same PAW files. A threshold shift is the vacuum step of a blank, which is the same stack with a layer of HfO₂, less this stack's. The blank's layer has as many cations as this one. What HSE06 adds to the blank is taken from a blank with eight. No cell was tested for whether bonds still join the silica to the hafnia.", "check_against_measurements": "At this dose the method failed its check. With La, Al and Y, mean shifts from the blank were 0.37 V off, where predicting no shift gives 0.29, though the three came out in the measured order. From the stack with no layer, which wasn't the check's zero, they were 0.20 V off. The measured values were interpolated or scaled from other doses, and the other elements and quantities are unchecked at this one. No measured shift was compared for Sn. Measured with Ti alone, in other stacks: about +0.25 V for 1 nm of its oxide (Maeng et al., Applied Physics Letters 96, 082905, 2010).", "limits": "There is no silicon channel, gate metal or fixed charge, and the layer was put at the interface by hand. The potentials have no explicit long-range electrostatics. PET-MAD's energies favour large dipoles more than r²SCAN's do, so it probably exaggerates differences between layers. The slab's free faces can set its gap. The melt's height is fixed by an assumed volume for each oxide, which the added thickness mostly repeats.", "note": "This is one small glass. Its step scatters from glass to glass by 0.6 to 1.2 V, depending on the layer, so only the mean of many is a prediction. A state's shares are as the DFT code divides it among the atoms, and another division would give other shares.", "zero_of_the_shifts": "The blank only adds HfO₂ to HfO₂, which should shift nothing, yet its vacuum step lies 0.41 ± 0.05 V from that of the stack with no layer, for an unknown cause. So the zero of these shifts is unsure by about that much, and those from the blank were mostly more negative than the measured ones. This layer's mean shift is negative from the blank and positive from the stack with no layer, so the calculation doesn't show which way it moves a threshold.", "threshold_shift_of_all_cells_V": {"mean": -0.137, "standard_error": 0.065, "cells": 120, "mean_from_the_stack_with_no_layer": 0.294}, "left_out_of_the_mean_because": "the gap was under 0.2 eV", "r2SCAN": {"vacuum_step_hafnia_less_silica_eV": -3.653, "slab_gap_eV": 0.029, "highest_filled_state_shares": {"O": 0.95, "Si": 0.05, "Hf": 0.0, "Sn": 0.0, "Ti": 0.0}, "lowest_empty_state_shares": {"O": 0.2, "Si": 0.0, "Hf": 0.02, "Sn": 0.01, "Ti": 0.76}, "threshold_shift_V": 1.843, "largest_force_left_eV_per_angstrom": 0.559, "dopants": {"Sn": {"effective_coordination_number": 4.79, "oxygen_bond_angstrom": 2.008, "share_of_its_oxygens_on_Si": 0.37, "share_of_its_oxygens_on_Hf": 0.48}, "Ti": {"effective_coordination_number": 4.2, "oxygen_bond_angstrom": 1.862, "share_of_its_oxygens_on_Si": 0.27, "share_of_its_oxygens_on_Hf": 0.45}}, "Si_O_Si_bridges": 39, "oxygens_on_one_Si": 18, "O_O_bonds": 0}, "structure_from_the_learned_potentials": {"cell_angstrom": [10.5, 10.5, 31.0], "elements": "O Si Si Si O O O Si O O O Si Si O Si O Si Si Si O Si O O Si O O O Si Si O O O O O Si O O Si O O Si O O O O Si O O Si O O O O Si O Si O O O Si Si O O Si O O O O O O O O Hf O O Hf O O O O Hf O O Hf Hf O Hf O O O Hf O Hf O O O O O Hf O Hf O O O Hf O O Hf O O Hf Hf O O Hf O O O O Hf Hf O O O O Hf O Hf O O Hf O O O Hf O O O Hf O Hf O O Hf O O Sn Ti Ti O Sn Sn O O O Ti Ti O O Sn O O Sn O O O O Sn Ti O O O O O O Ti O O O O", "tags": "111000111110010001101110010110011100010110000011001010110000011100100001212122111212211222111112212121112212111121222211221111222212112222221121111111111111111111111111111111111111", "positions_angstrom": [[3.769, 2.475, 14.135], [4.661, 3.59, 14.899], [6.375, 7.434, 9.382], [1.159, 3.825, 6.206], [6.919, 7.622, 6.222], [6.469, 1.469, 6.443], [10.151, 3.957, 10.068], [9.466, 2.617, 10.719], [2.56, 0.279, 13.359], [9.925, 1.171, 10.12], [2.295, 6.837, 16.529], [8.874, 3.632, 6.531], [10.361, 4.846, 8.707], [9.231, 6.999, 12.074], [3.841, 4.795, 6.01], [1.033, 4.197, 7.793], [7.846, 0.888, 7.12], [7.151, 1.131, 10.136], [4.678, 9.949, 10.101], [4.77, 3.497, 5.611], [7.591, 7.048, 12.077], [1.41, 10.27, 10.905], [4.958, 3.137, 16.415], [8.081, 8.376, 7.105], [1.217, 0.791, 8.442], [9.887, 2.599, 12.292], [1.856, 8.238, 7.623], [0.67, 1.053, 16.567], [0.462, 0.036, 9.626], [8.982, 2.022, 6.825], [10.392, 9.069, 9.075], [6.062, 3.734, 14.109], [5.513, 8.586, 10.079], [3.851, 9.749, 11.458], [2.26, 1.358, 7.34], [3.602, 4.779, 7.609], [3.718, 9.927, 8.833], [2.379, 9.765, 12.085], [2.317, 4.683, 5.417], [10.085, 9.961, 12.986], [7.163, 4.91, 14.125], [7.567, 8.204, 8.665], [1.594, 2.268, 6.191], [10.159, 4.002, 5.58], [4.715, 6.122, 5.688], [6.066, 3.047, 6.494], [3.841, 5.041, 15.034], [7.554, 0.24, 11.45], [0.318, 7.854, 8.099], [0.245, 6.421, 8.872], [5.289, 0.332, 13.491], [8.157, 9.908, 6.564], [7.834, 2.589, 10.469], [4.162, 3.597, 8.551], [6.902, 5.835, 12.869], [2.492, 5.265, 15.96], [7.372, 3.883, 5.969], [3.384, 2.216, 8.152], [7.768, 0.681, 8.706], [3.17, 9.232, 7.457], [5.41, 7.195, 6.698], [4.028, 3.928, 10.095], [7.068, 6.661, 10.595], [3.885, 0.847, 14.132], [5.585, 6.609, 8.213], [2.811, 0.039, 6.563], [5.544, 0.829, 10.075], [9.612, 7.793, 6.978], [8.996, 4.578, 7.854], [4.389, 8.449, 6.766], [5.712, 3.369, 8.066], [6.675, 10.243, 16.854], [4.231, 10.423, 25.154], [4.969, 8.397, 15.769], [5.703, 10.424, 23.769], [3.35, 10.424, 21.508], [2.938, 8.68, 25.526], [8.224, 6.922, 23.575], [4.357, 8.531, 21.718], [9.656, 8.716, 21.688], [0.709, 1.632, 20.15], [8.227, 3.423, 23.576], [1.852, 8.538, 21.772], [4.231, 3.423, 25.157], [6.815, 5.176, 24.061], [6.926, 5.785, 15.476], [0.699, 5.121, 20.229], [5.698, 6.924, 23.767], [0.132, 1.673, 25.577], [0.132, 8.674, 25.579], [5.84, 1.626, 19.853], [9.728, 5.088, 21.662], [8.515, 3.385, 21.541], [7.05, 3.374, 20.186], [4.455, 5.011, 21.642], [2.978, 10.424, 23.568], [5.379, 8.672, 25.582], [5.003, 10.375, 20.388], [9.483, 3.423, 25.157], [3.863, 0.386, 15.706], [1.565, 5.178, 24.055], [1.841, 1.703, 21.907], [9.832, 1.193, 17.507], [1.858, 3.377, 19.93], [1.568, 1.675, 24.054], [0.447, 6.926, 23.764], [10.168, 6.887, 19.916], [6.818, 1.673, 24.062], [4.384, 8.757, 18.379], [9.777, 3.507, 19.62], [5.881, 8.618, 20.296], [8.69, 6.926, 21.54], [5.703, 3.424, 23.77], [7.173, 5.342, 21.798], [1.567, 8.676, 24.052], [0.452, 10.425, 23.763], [0.13, 5.175, 25.58], [5.376, 5.175, 25.583], [1.612, 8.347, 18.408], [3.251, 3.391, 21.444], [9.481, 6.924, 25.157], [8.229, 10.417, 23.576], [1.847, 5.184, 21.91], [9.348, 8.738, 17.86], [4.392, 1.808, 21.51], [8.497, 10.442, 21.471], [2.976, 3.426, 23.573], [9.486, 10.421, 25.156], [8.19, 5.176, 25.53], [8.192, 1.676, 25.532], [0.64, 8.819, 20.156], [2.936, 5.18, 25.526], [4.933, 6.805, 19.964], [4.588, 3.473, 19.465], [6.817, 8.674, 24.06], [2.972, 6.933, 23.571], [0.451, 3.426, 23.764], [2.94, 1.676, 25.525], [4.228, 6.926, 25.155], [5.38, 1.673, 25.583], [3.383, 6.775, 21.515], [9.932, 10.466, 19.871], [8.19, 8.673, 25.533], [0.533, 8.119, 16.724], [10.292, 7.3, 14.904], [2.475, 4.36, 17.31], [9.818, 1.252, 13.682], [3.336, 7.238, 18.258], [6.97, 10.256, 13.077], [7.017, 7.641, 17.38], [9.857, 5.205, 15.526], [8.307, 0.02, 17.947], [7.44, 1.876, 18.357], [9.137, 3.795, 16.787], [7.155, 8.424, 12.851], [5.723, 6.891, 16.299], [4.926, 9.979, 16.89], [7.596, 7.377, 19.91], [9.884, 6.323, 17.231], [10.479, 8.086, 13.08], [1.786, 1.654, 17.615], [7.164, 1.551, 21.866], [5.933, 5.06, 20.089], [4.633, 1.11, 18.253], [7.488, 5.199, 18.554], [4.597, 6.129, 17.512], [0.82, 9.973, 16.163], [3.542, 2.724, 17.723], [8.356, 3.491, 18.297], [1.869, 8.29, 12.598], [7.091, 8.739, 21.952], [2.4, 6.374, 19.748], [8.004, 0.71, 14.23], [0.451, 1.861, 15.17], [7.329, 10.205, 19.734], [8.382, 6.987, 18.24], [1.216, 4.904, 15.046], [9.715, 1.743, 21.572], [1.969, 0.014, 20.045], [8.723, 4.465, 14.132]]}, "structure_after_r2SCAN": {"cell_angstrom": [10.5, 10.5, 31.0], "elements": "O Si Si Si O O O Si O O O Si Si O Si O Si Si Si O Si O O Si O O O Si Si O O O O O Si O O Si O O Si O O O O Si O O Si O O O O Si O Si O O O Si Si O O Si O O O O O O O O Hf O O Hf O O O O Hf O O Hf Hf O Hf O O O Hf O Hf O O O O O Hf O Hf O O O Hf O O Hf O O Hf Hf O O Hf O O O O Hf Hf O O O O Hf O Hf O O Hf O O O Hf O O O Hf O Hf O O Hf O O Sn Ti Ti O Sn Sn O O O Ti Ti O O Sn O O Sn O O O O Sn Ti O O O O O O Ti O O O O", "tags": "111000111110010001101110010110011100010110000011001010110000011100100001212122111212211222111112212121112212111121222211221111222212112222221121111111111111111111111111111111111111", "positions_angstrom": [[3.767, 2.152, 14.071], [4.572, 3.27, 14.905], [6.371, 7.417, 9.371], [1.159, 3.825, 6.206], [6.919, 7.622, 6.222], [6.469, 1.469, 6.443], [10.157, 3.941, 10.084], [9.48, 2.594, 10.722], [2.491, -0.03, 13.373], [9.907, 1.146, 10.115], [2.099, 6.409, 16.326], [8.874, 3.632, 6.531], [10.361, 4.846, 8.707], [9.116, 6.726, 12.009], [3.841, 4.795, 6.01], [1.033, 4.197, 7.793], [7.846, 0.888, 7.12], [7.156, 1.128, 10.142], [4.693, 9.931, 10.082], [4.77, 3.497, 5.611], [7.484, 6.903, 12.063], [1.342, 10.25, 10.93], [4.793, 2.749, 16.42], [8.081, 8.376, 7.105], [1.217, 0.791, 8.442], [9.902, 2.475, 12.316], [1.856, 8.238, 7.623], [0.61, 0.634, 16.508], [0.456, 0.031, 9.606], [8.982, 2.022, 6.825], [10.392, 9.069, 9.075], [5.991, 3.613, 14.234], [5.556, 8.59, 10.088], [3.825, 9.695, 11.417], [2.26, 1.358, 7.34], [3.602, 4.779, 7.609], [3.718, 9.927, 8.833], [2.343, 9.596, 11.993], [2.317, 4.683, 5.417], [9.987, 9.655, 13.052], [7.023, 4.841, 14.173], [7.567, 8.204, 8.665], [1.594, 2.268, 6.191], [10.159, 4.002, 5.58], [4.715, 6.122, 5.688], [6.066, 3.047, 6.494], [3.707, 4.66, 15.019], [7.555, 0.24, 11.495], [0.318, 7.854, 8.099], [0.245, 6.421, 8.872], [5.269, 0.032, 13.572], [8.157, 9.908, 6.564], [7.845, 2.573, 10.508], [4.162, 3.597, 8.551], [6.696, 5.815, 12.966], [2.343, 4.837, 15.878], [7.372, 3.883, 5.969], [3.384, 2.216, 8.152], [7.768, 0.681, 8.706], [3.17, 9.232, 7.457], [5.41, 7.195, 6.698], [4.034, 3.901, 10.087], [6.964, 6.556, 10.586], [3.827, 0.531, 14.111], [5.585, 6.609, 8.213], [2.811, 0.039, 6.563], [5.556, 0.808, 10.106], [9.612, 7.793, 6.978], [8.996, 4.578, 7.854], [4.389, 8.449, 6.766], [5.712, 3.369, 8.066], [6.409, 9.818, 16.69], [4.649, 9.768, 25.022], [4.639, 7.998, 15.805], [6.122, 9.769, 23.637], [3.766, 9.785, 21.372], [3.357, 8.026, 25.394], [8.642, 6.268, 23.443], [4.769, 7.965, 21.586], [10.022, 8.066, 21.65], [1.101, 0.842, 19.939], [8.645, 2.768, 23.444], [2.282, 7.91, 21.764], [4.65, 2.769, 25.025], [7.234, 4.522, 23.929], [6.964, 5.716, 15.582], [0.955, 4.458, 20.106], [6.117, 6.27, 23.635], [0.55, 1.018, 25.445], [0.55, 8.02, 25.448], [5.977, 1.07, 19.582], [10.096, 4.398, 21.606], [8.84, 2.72, 21.36], [7.283, 2.69, 20.086], [4.787, 4.395, 21.612], [3.396, 9.77, 23.436], [5.797, 8.018, 25.45], [5.321, 9.743, 20.083], [9.902, 2.768, 25.025], [3.692, 0.066, 15.686], [1.983, 4.523, 23.923], [2.22, 1.061, 21.752], [9.769, 0.72, 17.455], [2.207, 2.705, 19.722], [1.987, 1.021, 23.922], [0.866, 6.272, 23.632], [10.557, 6.225, 19.935], [7.237, 1.019, 23.93], [4.077, 8.31, 18.293], [9.902, 3.096, 19.429], [6.279, 8.006, 20.09], [9.063, 6.271, 21.4], [6.122, 2.77, 23.638], [7.554, 4.7, 21.655], [1.986, 8.021, 23.921], [0.871, 9.77, 23.632], [0.548, 4.52, 25.448], [5.795, 4.52, 25.451], [1.391, 7.842, 18.215], [3.577, 2.769, 21.326], [9.899, 6.27, 25.025], [8.648, 9.763, 23.444], [2.213, 4.51, 21.74], [9.037, 8.285, 17.309], [4.77, 1.185, 21.364], [8.851, 9.813, 21.276], [3.394, 2.771, 23.441], [9.904, 9.767, 25.024], [8.608, 4.522, 25.398], [8.61, 1.021, 25.4], [1.004, 8.091, 20.186], [3.354, 4.525, 25.394], [5.351, 6.212, 19.981], [4.784, 2.989, 19.4], [7.235, 8.019, 23.928], [3.39, 6.279, 23.439], [0.869, 2.772, 23.632], [3.358, 1.022, 25.394], [4.646, 6.271, 25.023], [5.798, 1.019, 25.451], [3.761, 6.217, 21.374], [10.342, 9.705, 19.779], [8.608, 8.019, 25.401], [0.366, 7.738, 16.485], [10.297, 6.886, 14.664], [2.288, 3.992, 17.295], [9.814, 1.013, 13.589], [3.102, 6.863, 18.013], [6.985, 10.125, 13.074], [6.57, 7.387, 17.828], [9.828, 4.831, 15.326], [8.161, -0.406, 17.549], [7.348, 1.449, 18.005], [9.154, 3.363, 16.57], [7.193, 8.325, 12.81], [5.554, 6.639, 16.433], [4.658, 9.613, 16.878], [8.095, 6.854, 19.74], [9.776, 5.906, 17.035], [10.459, 7.803, 12.873], [1.702, 1.154, 17.646], [7.606, 0.919, 21.816], [6.211, 4.419, 20.048], [4.466, 0.706, 18.244], [7.534, 4.637, 18.416], [4.427, 5.685, 17.44], [0.8, 9.585, 16.063], [3.431, 2.409, 17.792], [8.471, 2.976, 18.102], [1.819, 8.077, 12.36], [7.466, 8.126, 21.761], [2.612, 6.032, 19.673], [8.039, 0.52, 14.316], [0.435, 1.506, 15.159], [7.676, 9.764, 19.517], [8.228, 6.495, 17.935], [1.14, 4.37, 14.919], [10.084, 1.139, 21.27], [2.356, -0.726, 19.954], [8.542, 4.316, 14.003]]}, "run_times": ["melt and quench of 2 cells with the learned potential PET-MAD, 64 runs (180 atoms): 2,502 to 6,397 s each on 4 vCPUs (AMD EPYC, Intel Xeon).", "r²SCAN relaxation, 127 runs (180 atoms): 124 to 801 s each on 16 vCPUs (AMD EPYC, Intel Xeon).", "HSE06 single point, 4 runs (180 atoms): 538 to 1,555 s each on 16 vCPUs (AMD EPYC, Intel Xeon)."]}